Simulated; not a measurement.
{"series": "A free film of monoclinic (P2₁/c) HfO2 with (100) faces, 6 layers of cations thick, at its crystal's own lattice, bare", "what_changes": "the cell, in which a larger one allows more reconstructions", "about": "These values are gathered from the members' own records, and the series may have further members that aren't given here. A pair of members is compared in the methods that have both. The methods disagree on it if two put it in opposite orders, each by more than any stated margin, and it's otherwise too close to tell if one is within that margin. Signs are counted likewise. A percentage is null where the mean size is within the margin. Agreement between methods doesn't show that they're right.", "quantities": [{"quantity": "the mean surface energy of its two faces, in J/m²", "methods_and_checks": ["Single points, in VASP unless another code is named, on r²SCAN+rVV10 structures that the learned potential PET-MAD searched, at 0 K with static nuclei. One-shot HSE06 is HSE06's energy and levels on r²SCAN+rVV10's orbitals, without self-consistency. r²SCAN+rVV10's bare surface energies, as means over Wulff shapes, against 17 measured on oxides, nearly all by calorimetry on powders: 28% off on average (our mark is 25%), and 7 are too large in size; the changes between them are 79% off (mark 50%), and 37 of 49 go the right way. This missed our marks. The measurements disagree too: monoclinic ZrO2 has 3.45 J/m² by its heat of solution (Radha et al., 2009), and 1.93 by that of adsorbing water (Drazin and Castro, 2015). r²SCAN+rVV10's shifts of the outer atoms, against 18 from diffraction on TiO2, Al2O3, MgO and ZnO: 64% off on average (our mark is 40%), and 12 are too large in size; 16 of 18 have the right sign. This missed our marks. A search with twice the effort, from another seed, found a lower form, by over 0.02 J/m², in 0 of 40 bare films that keep their phase. The largest gain was 0.00 J/m², or 0% of their mean surface energy. The records give the forms so found, but a film with no such start may have missed as much."], "members": [{"member": "1×1", "r²SCAN+rVV10": 2.202, "r²SCAN": 1.965, "PBEsol": 1.815, "LDA": 2.035, "one-shot HSE06": 1.826, "HSE06": 1.822}, {"member": "1×2", "r²SCAN+rVV10": 2.202, "r²SCAN": 1.965, "PBEsol": 1.815, "LDA": 2.034, "one-shot HSE06": 1.826, "HSE06": 1.822}, {"member": "2×1", "r²SCAN+rVV10": 2.202, "r²SCAN": 1.965, "PBEsol": 1.815, "LDA": 2.034, "one-shot HSE06": 1.826, "HSE06": 1.822}], "agreement": {"margin": 0.02, "all methods": {"on_each_member's_sign": {"agree": 3, "disagree": 0}, "on_each_pair's_order": {"agree": 0, "disagree": 0, "too_close_to_tell": 3}}, "r²SCAN against r²SCAN+rVV10": {"on_each_member's_sign": {"agree": 3, "disagree": 0}, "on_each_pair's_order": {"agree": 0, "disagree": 0, "too_close_to_tell": 3}, "mean_difference": -0.237, "mean_absolute_difference_as_percent_of_the_mean_size": 10.8, "mean_absolute_difference_in_changes_between_members_as_percent_of_their_mean_size": null}, "PBEsol against r²SCAN+rVV10": {"on_each_member's_sign": {"agree": 3, "disagree": 0}, "on_each_pair's_order": {"agree": 0, "disagree": 0, "too_close_to_tell": 3}, "mean_difference": -0.387, "mean_absolute_difference_as_percent_of_the_mean_size": 17.6, "mean_absolute_difference_in_changes_between_members_as_percent_of_their_mean_size": null}, "LDA against r²SCAN+rVV10": {"on_each_member's_sign": {"agree": 3, "disagree": 0}, "on_each_pair's_order": {"agree": 0, "disagree": 0, "too_close_to_tell": 3}, "mean_difference": -0.168, "mean_absolute_difference_as_percent_of_the_mean_size": 7.6, "mean_absolute_difference_in_changes_between_members_as_percent_of_their_mean_size": null}, "one-shot HSE06 against r²SCAN+rVV10": {"on_each_member's_sign": {"agree": 3, "disagree": 0}, "on_each_pair's_order": {"agree": 0, "disagree": 0, "too_close_to_tell": 3}, "mean_difference": -0.376, "mean_absolute_difference_as_percent_of_the_mean_size": 17.1, "mean_absolute_difference_in_changes_between_members_as_percent_of_their_mean_size": null}, "HSE06 against r²SCAN+rVV10": {"on_each_member's_sign": {"agree": 3, "disagree": 0}, "on_each_pair's_order": {"agree": 0, "disagree": 0, "too_close_to_tell": 3}, "mean_difference": -0.38, "mean_absolute_difference_as_percent_of_the_mean_size": 17.3, "mean_absolute_difference_in_changes_between_members_as_percent_of_their_mean_size": null}}}, {"quantity": "the film's energy over the compound's usual crystal, in meV per cation", "methods_and_checks": ["Single points, in VASP unless another code is named, on r²SCAN+rVV10 structures that the learned potential PET-MAD searched, at 0 K with static nuclei. One-shot HSE06 is HSE06's energy and levels on r²SCAN+rVV10's orbitals, without self-consistency. r²SCAN+rVV10's bare surface energies, as means over Wulff shapes, against 17 measured on oxides, nearly all by calorimetry on powders: 28% off on average (our mark is 25%), and 7 are too large in size; the changes between them are 79% off (mark 50%), and 37 of 49 go the right way. This missed our marks. The measurements disagree too: monoclinic ZrO2 has 3.45 J/m² by its heat of solution (Radha et al., 2009), and 1.93 by that of adsorbing water (Drazin and Castro, 2015). r²SCAN+rVV10's shifts of the outer atoms, against 18 from diffraction on TiO2, Al2O3, MgO and ZnO: 64% off on average (our mark is 40%), and 12 are too large in size; 16 of 18 have the right sign. This missed our marks. A search with twice the effort, from another seed, found a lower form, by over 0.02 J/m², in 0 of 40 bare films that keep their phase. The largest gain was 0.00 J/m², or 0% of their mean surface energy. The records give the forms so found, but a film with no such start may have missed as much."], "members": [{"member": "1×1", "r²SCAN+rVV10": 623.1, "r²SCAN": 556.0, "PBEsol": 513.6, "LDA": 575.8, "one-shot HSE06": 516.7, "HSE06": 515.5}, {"member": "1×2", "r²SCAN+rVV10": 623.0, "r²SCAN": 556.1, "PBEsol": 513.6, "LDA": 575.7, "one-shot HSE06": 516.7, "HSE06": 515.5}, {"member": "2×1", "r²SCAN+rVV10": 623.0, "r²SCAN": 556.1, "PBEsol": 513.6, "LDA": 575.5, "one-shot HSE06": 516.7, "HSE06": 515.5}], "agreement": {"margin": 3.0, "all methods": {"on_each_member's_sign": {"agree": 3, "disagree": 0}, "on_each_pair's_order": {"agree": 0, "disagree": 0, "too_close_to_tell": 3}}, "r²SCAN against r²SCAN+rVV10": {"on_each_member's_sign": {"agree": 3, "disagree": 0}, "on_each_pair's_order": {"agree": 0, "disagree": 0, "too_close_to_tell": 3}, "mean_difference": -67.0, "mean_absolute_difference_as_percent_of_the_mean_size": 10.7, "mean_absolute_difference_in_changes_between_members_as_percent_of_their_mean_size": null}, "PBEsol against r²SCAN+rVV10": {"on_each_member's_sign": {"agree": 3, "disagree": 0}, "on_each_pair's_order": {"agree": 0, "disagree": 0, "too_close_to_tell": 3}, "mean_difference": -109.0, "mean_absolute_difference_as_percent_of_the_mean_size": 17.6, "mean_absolute_difference_in_changes_between_members_as_percent_of_their_mean_size": null}, "LDA against r²SCAN+rVV10": {"on_each_member's_sign": {"agree": 3, "disagree": 0}, "on_each_pair's_order": {"agree": 0, "disagree": 0, "too_close_to_tell": 3}, "mean_difference": -47.4, "mean_absolute_difference_as_percent_of_the_mean_size": 7.6, "mean_absolute_difference_in_changes_between_members_as_percent_of_their_mean_size": null}, "one-shot HSE06 against r²SCAN+rVV10": {"on_each_member's_sign": {"agree": 3, "disagree": 0}, "on_each_pair's_order": {"agree": 0, "disagree": 0, "too_close_to_tell": 3}, "mean_difference": -106.0, "mean_absolute_difference_as_percent_of_the_mean_size": 17.1, "mean_absolute_difference_in_changes_between_members_as_percent_of_their_mean_size": null}, "HSE06 against r²SCAN+rVV10": {"on_each_member's_sign": {"agree": 3, "disagree": 0}, "on_each_pair's_order": {"agree": 0, "disagree": 0, "too_close_to_tell": 3}, "mean_difference": -108.0, "mean_absolute_difference_as_percent_of_the_mean_size": 17.3, "mean_absolute_difference_in_changes_between_members_as_percent_of_their_mean_size": null}}}, {"quantity": "the film's gap, in eV", "methods_and_checks": ["Single points, in VASP unless another code is named, on r²SCAN+rVV10 structures that the learned potential PET-MAD searched, at 0 K with static nuclei. One-shot HSE06 is HSE06's energy and levels on r²SCAN+rVV10's orbitals, without self-consistency. The crystals' ionisation energies in HSE06, one-shot or self-consistent, against 9 from photoemission on oxides and GaN: 7% off on average (our mark is 10%), and 3 are too large in size; the changes between them are 71% off (mark 50%), and 24 of 27 go the right way. This missed our marks. A search with twice the effort, from another seed, found a lower form, by over 0.02 J/m², in 0 of 40 bare films that keep their phase. The largest gain was 0.00 J/m², or 0% of their mean surface energy. The records give the forms so found, but a film with no such start may have missed as much. One-shot gaps are wider than self-consistent ones by 10% in TiO2, 32% in CeO2, and within 5% of them in our other compounds that had both."], "members": [{"member": "1×1", "r²SCAN+rVV10": 4.19, "one-shot HSE06": 5.38, "HSE06": 5.25}, {"member": "1×2", "r²SCAN+rVV10": 4.19, "one-shot HSE06": 5.38, "HSE06": 5.25}, {"member": "2×1", "r²SCAN+rVV10": 4.19, "one-shot HSE06": 5.38, "HSE06": 5.25}], "agreement": {"margin": 0.05, "all methods": {"on_each_member's_sign": {"agree": 3, "disagree": 0}, "on_each_pair's_order": {"agree": 0, "disagree": 0, "too_close_to_tell": 3}}, "one-shot HSE06 against r²SCAN+rVV10": {"on_each_member's_sign": {"agree": 3, "disagree": 0}, "on_each_pair's_order": {"agree": 0, "disagree": 0, "too_close_to_tell": 3}, "mean_difference": 1.19, "mean_absolute_difference_as_percent_of_the_mean_size": 28.4, "mean_absolute_difference_in_changes_between_members_as_percent_of_their_mean_size": null}, "HSE06 against r²SCAN+rVV10": {"on_each_member's_sign": {"agree": 3, "disagree": 0}, "on_each_pair's_order": {"agree": 0, "disagree": 0, "too_close_to_tell": 3}, "mean_difference": 1.06, "mean_absolute_difference_as_percent_of_the_mean_size": 25.3, "mean_absolute_difference_in_changes_between_members_as_percent_of_their_mean_size": null}}}, {"quantity": "the crystal's ionisation energy through the film's faces, as their mean, in eV", "methods_and_checks": ["Single points, in VASP unless another code is named, on r²SCAN+rVV10 structures that the learned potential PET-MAD searched, at 0 K with static nuclei. One-shot HSE06 is HSE06's energy and levels on r²SCAN+rVV10's orbitals, without self-consistency. The crystals' ionisation energies in HSE06, one-shot or self-consistent, against 9 from photoemission on oxides and GaN: 7% off on average (our mark is 10%), and 3 are too large in size; the changes between them are 71% off (mark 50%), and 24 of 27 go the right way. This missed our marks. A search with twice the effort, from another seed, found a lower form, by over 0.02 J/m², in 0 of 40 bare films that keep their phase. The largest gain was 0.00 J/m², or 0% of their mean surface energy. The records give the forms so found, but a film with no such start may have missed as much. One-shot gaps are wider than self-consistent ones by 10% in TiO2, 32% in CeO2, and within 5% of them in our other compounds that had both."], "members": [{"member": "1×1", "r²SCAN+rVV10": 7.94, "one-shot HSE06": 8.67, "HSE06": 8.68}, {"member": "1×2", "r²SCAN+rVV10": 7.93, "one-shot HSE06": 8.67, "HSE06": 8.67}, {"member": "2×1", "r²SCAN+rVV10": 7.93, "one-shot HSE06": 8.67, "HSE06": 8.67}], "agreement": {"margin": 0.05, "all methods": {"on_each_member's_sign": {"agree": 3, "disagree": 0}, "on_each_pair's_order": {"agree": 0, "disagree": 0, "too_close_to_tell": 3}}, "one-shot HSE06 against r²SCAN+rVV10": {"on_each_member's_sign": {"agree": 3, "disagree": 0}, "on_each_pair's_order": {"agree": 0, "disagree": 0, "too_close_to_tell": 3}, "mean_difference": 0.737, "mean_absolute_difference_as_percent_of_the_mean_size": 9.3, "mean_absolute_difference_in_changes_between_members_as_percent_of_their_mean_size": null}, "HSE06 against r²SCAN+rVV10": {"on_each_member's_sign": {"agree": 3, "disagree": 0}, "on_each_pair's_order": {"agree": 0, "disagree": 0, "too_close_to_tell": 3}, "mean_difference": 0.74, "mean_absolute_difference_as_percent_of_the_mean_size": 9.3, "mean_absolute_difference_in_changes_between_members_as_percent_of_their_mean_size": null}}}, {"quantity": "the mean surface stress, in N/m", "methods_and_checks": ["Single points, in VASP unless another code is named, on r²SCAN+rVV10 structures that the learned potential PET-MAD searched, at 0 K with static nuclei. One-shot HSE06 is HSE06's energy and levels on r²SCAN+rVV10's orbitals, without self-consistency. It hasn't been checked against measurements. A search with twice the effort, from another seed, found a lower form, by over 0.02 J/m², in 0 of 40 bare films that keep their phase. The largest gain was 0.00 J/m², or 0% of their mean surface energy. The records give the forms so found, but a film with no such start may have missed as much."], "members": [{"member": "1×1", "r²SCAN+rVV10": 0.23}, {"member": "1×2", "r²SCAN+rVV10": 0.23}, {"member": "2×1", "r²SCAN+rVV10": 0.19}]}]}